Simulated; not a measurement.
{"formula": "Sr2Ti3O8", "space_group": "C2/m", "property": "point defect", "of": {"defect": "La on Sr's site"}, "method": {"name": "HSE06 supercell at one k-point, with the atoms held where r²SCAN left them after a search in PBEsol, and corrected for its size", "program": "VASP 6.6.1, with our DFT code for the band gap and the permittivities, and pydefect 0.10.1 for the correction", "known_error": "Twenty donors' levels were 0.13 eV from measured ones on average, but the eight deeper than 0.1 eV were 0.3 off and the worst 1.2."}, "notes": ["Charges from +1 to −1 were calculated, in a supercell of 65 atoms whose images lie 9.5 Å apart. There, at one mean-value k-point, away from Γ, VASP relaxed eight defect structures with PBEsol, and then, with r²SCAN, the best at each charge that the defect held. A relaxation stops, often at its first step in the second functional, once it is predicted to gain under 4 meV more in the first or 8 meV in the second, and that gain is counted. One that runs out of steps may have up to 50 meV left. The size correction (after Kumagai and Oba) uses a static permittivity of 11 to 181 by axis.", "Only the nearest neighbours are listed, so longer bonds may be left out.", "In such a compound of Ti, HSE06's gap may be too wide as well as too narrow, and the levels' depths err with it.", "The remaining notes are on the crystal's structure and ground state.", "In a wide-gap oxide of Ti, V, Nb, Ta, Mo or W, the gap in r²SCAN is typically 0 to 15% below the measured edge of absorption, by our tests."], "caution": "Some of these results are doubtful; see the notes after them.", "structure": {"cell": {"a": 11.724, "b": 6.137, "c": 5.12, "beta": 110.07}, "sites": [["Sr", "4i", 0.2758, 0, 0.832], ["Ti", "2a", 0, 0, 0], ["Ti", "4h", 0, 0.2652, 0.5], ["O", "4i", 0.0947, 0, 0.3994], ["O", "4i", 0.3988, 0, 0.5316], ["O", "8j", 0.0961, 0.2176, 0.8861]], "relaxed_in": "r²SCAN", "starting_structure": "a calculated one, made by putting other elements into a structure from the Materials Project or the Crystallography Open Database and relaxing it with the learned potential PET-OMat"}, "values": {"host_band_gap_eV": 4.49, "stable_charges": null, "transition_levels": [{"charges": "+1/0", "above_valence_band_eV": null, "below_conduction_band_eV": null}]}, "ground_state": {"method": "r²SCAN", "program": "our DFT code", "energy_above_hull_meV_per_atom": 46, "magnetic_order": "none"}, "notes_on_the_results": {"notes": ["VASP then ran HSE06 on two of the defect's structures and on the perfect cell, with the atoms held. Those are the states that were stable in r²SCAN or might become so, and the hybrid hasn't tested any other charge. The valence-band top is the perfect cell's highest level, moved by r²SCAN's step from its k-point to the true top, and the gap of 4.5 eV is HSE06's by our DFT code.", "The study in r²SCAN has these doubts. An electron traps itself beside it by 0.67 eV, and in the perfect crystal by 0.63 eV, so the defect hardly binds it, and the energy and levels at a charge of 0 aren't counted. The hybrid ran only on its structures, so a level beside a charge of 0 isn't settled here either.", "As the Fermi level rises through the gap, the defect's charge seems to go from +1 to 0. (+1/0) isn't settled, and came out 3.88 eV above the valence-band top and 0.61 eV below the conduction-band bottom. No negative state was found to be stable in the gap (but no starting structure put a second electron into the first one's distortion).", "Counting from the valence-band top, the study from r²SCAN's energies, in the same gap, has (+1/0) at 3.82 eV. That study's energy at a charge of 0 isn't plain r²SCAN's, whose self-interaction tends to spread a carrier. The trapped electron's energy is taken from its orbital, as calculated in the same structure without that carrier. Not all of that study's levels are settled.", "At a charge of +1, it has 6 O at 2.36 to 2.51 Å, where Sr had 6 O at 2.42 to 2.59 Å. At a charge of 0, with one unpaired electron and 79% of the atoms' spin on one Ti, it has 6 O at 2.35 to 2.51 Å, where Sr had 6 O at 2.42 to 2.59 Å.", "With self-interaction taken out, the study in r²SCAN traps an electron 0.67 eV from the conduction-band bottom, at a charge of 0. Methods can differ by half an eV or more on such a carrier, even on one structure.", "Where La has a partly filled d or f shell, its levels are less sure, since its structures and spins are r²SCAN's, and a hybrid too can misplace such a shell. At a charge of −1 the extra electrons spread widely from each of the search's usual starting structures that settled in PBEsol, whose conduction band lies too low. A DX centre isn't ruled out."]}, "run_times": {"this_property": ["Our DFT code, r²SCAN single point (13 atoms, 60 k-points): 4 s on 4 vCPUs (AMD EPYC).", "Our DFT code, HSE06 single point with band energies (13 atoms, 30 k-points, bands at 10 k-points): 75 s on 16 vCPUs (AMD EPYC).", "Our DFT code, r²SCAN single point with band energies (13 atoms, 135 k-points, bands at 4 k-points): 9 s on 4 vCPUs (AMD EPYC).", "Our DFT code, r²SCAN DFPT Γ-point phonons, permittivity and Born charges with their ground state (13 atoms, 60 k-points, further k-points of its own for the field's response): 26 s on 16 vCPUs (AMD EPYC).", "Our DFT code, r²SCAN DFPT Γ-point phonons with their ground state (13 atoms, 216 k-points): 36 s on 16 vCPUs (AMD EPYC).", "pydefect, finite-size charge corrections, 16 runs: 2 to 5 s each on 4 vCPUs, summing to 46 s.", "Its runs, timed or not, include those on the perfect crystal, and the semilocal search for the defect's structures."]}}